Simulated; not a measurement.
{"formula": "Sr2AuScO6", "space_group": "Fm-3m", "property": "band gap under pressure", "method": {"name": "r²SCAN, from cells of slightly less and more volume with the shape and atoms relaxed, at 0 K", "program": "dft", "known_error": "In our tests of r²SCAN on nine mostly stiff crystals without moments, the gap's dE/d ln V was on average 1.0 eV from the measured one and its dE/dP 7 meV per GPa, though a soft crystal's error per GPa can be many times that."}, "notes": ["The slopes leave out spin–orbit coupling, which can change them.", "The remaining notes are on the crystal's structure and ground state.", "In our tests on compounds of Rh, Ir, Pd, Pt or Au with oxygen or a halogen, the gap in r²SCAN was typically 30 to 50% narrower than HSE06's, which may itself be too wide."], "structure": {"cell": {"a": 8.029}, "sites": [["Sr", "8c", 0.25, 0.25, 0.25], ["Au", "4a", 0, 0, 0], ["Sc", "4b", 0.5, 0.5, 0.5], ["O", "24e", 0.2453, 0, 0]], "relaxed_in": "r²SCAN", "starting_structure": "a calculated one from the Alexandria database"}, "values": {"gap_slope_with_pressure_meV_per_GPa": 23.8, "gap_slope_with_log_volume_eV": -3.76, "least_direct_gap_slope_with_log_volume_eV": -3.76, "hydrostatic_bulk_modulus_GPa": 158}, "ground_state": {"method": "r²SCAN", "program": "dft", "energy_above_hull_meV_per_atom": 36, "band_gap_eV": 1.99, "band_gap_with_spin_orbit_eV": 1.92, "magnetic_order": "none"}, "notes_on_the_results": {"notes": ["With 2% less and more volume (steps of 0.02 in ln V), and the shape and atoms relaxed, the pressure changes by +3.30 and −3.02 GPa, which is a bulk modulus of 158 GPa.", "The r²SCAN gap changes by +76 meV when squeezed and by −75 meV when stretched, so dE/d ln V is −3.76 eV and dE/dP is 23.8 meV per GPa.", "The gap stays direct, so the least direct gap has nearly the same slope."]}, "run_times": {"this_property": ["r²SCAN relaxation in a fixed cell, 3 runs (10 atoms, 7×7×7 k-mesh): from 11 s (1 step) to 15 s (3 steps) on 4 vCPUs (Intel Xeon), summing to 41 s.", "r²SCAN single point with band energies, 3 runs (10 atoms, 4×4×4 k-mesh, bands at 23 k-points): 6 to 7 s each on 4 vCPUs (Intel Xeon), summing to 19 s.", "Together these used 4.0 vCPU-minutes."]}}